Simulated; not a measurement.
{"formula": "BaPaBr6", "space_group": "C2/m", "property": "refractive index and optical absorption", "method": {"name": "r²SCAN+rVV10 by independent particles, moved to HSE06's gap, without excitons, local fields, phonons or spin–orbit coupling", "program": "dft", "known_error": "We have no test on magnets, and in our tests on 54 other crystals with direct gaps over 1.2 eV, it missed the refractive index measured below the gap by 3% on average."}, "notes": ["Spin–orbit coupling, which is left out, splits a partly filled f shell, and may change the gap and this spectrum markedly.", "The onsets share the error of HSE06's gap. We have no test on such magnets, and in our tests on four magnetic dioxides of actinides HSE06 missed the measured gap by 0.3 eV on average.", "Coordinates of k are in the reciprocal axes of the conventional cell.", "The remaining notes are on the crystal's structure and ground state.", "Few compounds of Pa have been made, so a missing competing phase is likelier than usual.", "A partly filled 5f shell has several states in r²SCAN, and a calculation can end in one that is up to 0.1 eV per atom above the lowest, with another gap and another ranking of the magnetic orders.", "r²SCAN puts the filled 5f levels of protactinium too high and the empty ones too low, so the real gap may be much wider than r²SCAN's, as it was by 1.5 to 2 eV in our tests of three dioxides.", "With spin–orbit coupling a gap in r²SCAN+rVV10 is usually too narrow, so it needn't be nearer the real one than the gap without.", "r²SCAN+rVV10 can choose the wrong magnetic order, or give one to a crystal that really has none."], "caution": "Some of these results are doubtful; see the notes after them.", "values": {"refractive_index_at_long_wavelengths": 1.76, "electronic_permittivity": 3.11, "refractive_index_at_589_nm": 1.79, "refractive_index_at_589_nm_by_polarisation": {"along b": 1.77, "at 8° from c": 1.8, "nearly perpendicular to the bc plane": 1.81}, "birefringence_at_long_wavelengths": 0.038, "birefringence_at_589_nm": 0.041, "abbe_number": 36, "onset_of_direct_absorption_at_1_per_μm_eV": 4.45, "onset_above_band_gap_eV": 1.24, "onset_of_direct_absorption_at_10_per_μm_eV": 5.74, "direct_absorption_at_589_nm_per_μm": 0, "efficiency_of_an_ideal_solar_cell_0.5_μm_thick_by_direct_absorption_percent": 0.2}, "structure": {"cell": {"a": 7.718, "b": 11.376, "c": 7.223, "beta": 104.54}, "sites": [["Ba", "2a", 0, 0, 0], ["Pa", "2d", 0, 0.5, 0.5], ["Br", "4i", 0.225, 0, 0.6858], ["Br", "8j", 0.1868, 0.3292, 0.7541]], "relaxed_in": "r²SCAN+rVV10", "starting_structure": "a calculated one from the Alexandria database"}, "ground_state": {"method": "r²SCAN+rVV10", "program": "dft", "energy_above_hull_meV_per_atom": 57, "magnetic_order": "ferromagnetic", "kind_of_order_is_decided_in_this_method": false}, "notes_on_the_results": {"notes": ["Every transition is moved up by 2.06 eV, which makes the least direct gap 3.23 eV, as in HSE06. That is also its band gap, to within 0.02 eV.", "The transition across r²SCAN+rVV10's least direct gap, at the zone-boundary point k = (0, 0, 0.5), is forbidden or nearly so: its Kane energy 2|p|²/m is under 0.01 eV. No transition at that point up to 3.0 eV higher has a mean Kane energy of 1 eV.", "Direct absorption that is under 1 per μm, but can still matter in a thick piece, begins at the least direct gap of 3.23 eV.", "Some polarisation reaches 1 per μm at 4.23 eV, and at 4.70 eV all of them do, a spread of 0.46 eV. The first polarisation lies nearly perpendicular to the bc plane and the last along c, 85° apart.", "Up to 10 eV, the mean ε₂, smoothed by 0.1 eV, has peaks of 0.23 at 4.8 eV, 1.9 at 6.2 eV and 4.4 at 7.8 eV.", "The shift exceeds the gap that it corrects, so the strength of the absorption near the edge is uncertain. Where that absorption is strong, the index is uncertain too, even at long wavelengths. In a magnet one shift for all transitions is crude, and those within an ion's own shell, which colour many such crystals, are missing. Local fields would lower the index and the absorption most for light polarised perpendicular to its layers. In our tests on four layered semiconductors, that index less the one within the layers was 0.2 to 0.6 too high, so a large birefringence may be half the real one, and a small one many times too small or of the wrong sign. With Pa, spin–orbit coupling could lower the edge by anything from almost nothing to about 1.2 eV, and no value from this spectrum is corrected for that. If p, d or f levels of Pa form a band edge, spin–orbit coupling mixes them, which can brighten a weak or forbidden transition, though not one that parity forbids, and can shrink the spread between polarisations. r²SCAN+rVV10 misplaces the f levels of Pa, so the transitions from or to them are unreliable.", "The remaining notes are on the crystal's structure and ground state.", "The ground state's moments on protactinium are the spins alone, without the orbital moments that spin–orbit coupling brings. The real moments on protactinium, and their order, may be quite different, or they may vanish.", "The magnetic order is undecided, since the lowest states are too close to rank with confidence.", "The gap depends on the order: in r²SCAN+rVV10 and on the same k-points, another state, with opposed spins and no net moment, has a gap that is 0.07 eV wider."]}, "run_times": {"this_property": ["HSE06 single point with band energies, 2 runs (8 atoms, 3×3×3 k-mesh, bands at 7 k-points, spin-polarised): 2.6 to 3.1 min each on 16 vCPUs (Intel Xeon).", "PBEsol+U single point, 2 runs (8 atoms, 8 k-points, spin-polarised): 9 to 19 s each on 4 vCPUs (Intel Xeon).", "PBEsol+U search for the lowest filling of the orbitals (8 atoms, 8 k-points, spin-polarised, light settings): 16 s on 4 vCPUs (Intel Xeon).", "r²SCAN+rVV10 single point with independent-particle optics, 2 runs (8 atoms, 128 k-points, spin-polarised): 49 s (1 k-point for the optics, 32 empty bands) and 4.2 min (69 empty bands, k·p interpolation between the k-points) on 16 vCPUs (Intel Xeon).", "Together these used 2.9 vCPU-hours."]}}